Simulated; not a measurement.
{"formula": "K2NpF6", "space_group": "Immm", "property": "magnetic ground state among collinear orders", "method": {"name": "r²SCAN", "program": "dft", "known_error": "On compounds of Ce, Yb and the actinides in our tests, it told rightly whether a magnet has a net moment or is an antiferromagnet in 29 of 41, and gave moments to 30 of 43 that have no magnetic order."}, "notes": ["The moments are spins alone, and a site's is that within a sphere whose radius is about 0.4 of its atom's shortest bond.", "The values with spin–orbit coupling rest on a further run, with no atom moved and the spins started along c. All the others leave it out. A small change in an actinide's spin doesn't show that the coupling matters little.", "A partly filled 5f shell has several states in r²SCAN, and a calculation can end in one that is up to 0.1 eV per atom above the lowest, with another gap and another ranking of the magnetic orders.", "The moments on neptunium are the spins alone, without the orbital moment, which opposes the spin and is usually as large or larger. The real moments on neptunium, and their order, may be quite different, or they may vanish.", "r²SCAN puts the filled 5f levels of neptunium too high and the empty ones too low, so the real gap may be much wider than r²SCAN's, as it was by 1.5 to 2 eV in our tests of three dioxides."], "caution": "Some of these results are doubtful; see the notes after them.", "structure": {"cell": {"a": 4.071, "b": 6.088, "c": 12.288}, "sites": [["K", "4i", 0, 0, 0.3322], ["Np", "2a", 0, 0, 0], ["F", "4h", 0, 0.2979, 0.5], ["F", "8l", 0, 0.223, 0.1409]], "relaxed_in": "r²SCAN", "starting_structure": "a calculated one, made by putting other elements into a structure from the Materials Project or the Crystallography Open Database and relaxing it with the learned potential PET-OMat"}, "values": {"magnetic_order": "ferromagnetic", "kind_of_order_is_decided_in_this_method": false, "net_moment_μB_per_formula_unit": 3.0, "magnetisation_T": 0.23, "site_moments_μB": {"Np": 2.6}, "with_spin_orbit": {"sizes_of_spin_moments_μB": {"Np": 2.49}, "net_spin_moment_μB_per_formula_unit": 2.89}, "without_it_on_the_same_k_points": {"sizes_of_spin_moments_μB": {"Np": 2.6}, "net_spin_moment_μB_per_formula_unit": 3.0}, "list_of_orders": [{"order": "spins opposed in none of the Np–Np pairs at 4.07 Å, none at 6.09 Å and all at 7.15 Å", "energy_meV_per_magnetic_atom": 0.0}, {"order": "parallel spins", "energy_meV_per_magnetic_atom": 0}, {"order": "spins opposed in none of the Np–Np pairs at 4.07 Å, all at 6.09 Å and half at 7.15 Å", "energy_meV_per_magnetic_atom": 0.1}, {"order": "spins opposed in all of the Np–Np pairs at 4.07 Å, all at 6.09 Å and half at 7.15 Å", "energy_meV_per_magnetic_atom": 1.0}]}, "ground_state": {"method": "r²SCAN", "program": "dft", "energy_above_hull_meV_per_atom": 0}, "notes_on_the_results": {"notes": ["By their coarse meshes of k-points, the list's energies can be several meV off.", "The magnetic order is undecided, since the lowest states are too close to rank with confidence. One of them has opposed spins and no net moment, and the values are for another.", "This is the lowest state found from six collinear starts. The list's distances and energies, per Np, are from rougher runs with fewer k-points, on the structure relaxed from parallel spins. With the full k-points, and relaxed only where that promised a gain, the best other state lies within 0.1 meV per Np of it. In the rougher runs, an opposed order at +1.0 meV per Np has a gap in r²SCAN that is 0.09 eV wider than parallel spins'. The list leaves out further states, from +1.0 up."]}}